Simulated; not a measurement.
{"formula": "La4SnBi2Te", "space_group": "I-4m2", "property": "Bader charges", "method": {"name": "r²SCAN+rVV10, with Bader's analysis of the density", "program": "our DFT code", "known_error": "In our tests on over 100 crystals, our DFT code's and VASP's mean charges of an element differed by 0.01 e in the median, and by about 0.3 e at most, in perchlorates, where our DFT code's match a calculation with all the electrons."}, "notes": ["Sites are numbered by element in the order of the structure's list, and are given only where an element's atoms differ by 0.05 e or more.", "A Bader charge is not an oxidation state: in a salt it's usually smaller, and in an alloy it also counts how the atoms share the space.", "Our own script averages the atoms' charges, and gives any maximum of the density on a bond between two like atoms of a non-metal or metalloid to those atoms.", "Electrons between the atoms, as in an electride, count as an atom's unless the density has a maximum there.", "The values leave out spin–orbit coupling."], "values": {"mean_charges_e": {"La": 1.53, "Sn": -1.67, "Bi": -1.55, "Te": -1.35}, "charges_of_unlike_sites_e": {"La1": 1.56, "La2": 1.5}, "mean_basin_volumes_Å3": {"La": 25.2, "Sn": 46.2, "Bi": 46.6, "Te": 43.8}}, "structure": {"cell": {"a": 6.573, "c": 13.15}, "sites": [["La", "4e", 0, 0, 0.2474], ["La", "4f", 0, 0.5, 0.0011], ["Sn", "2a", 0, 0, 0], ["Bi", "2b", 0, 0, 0.5], ["Bi", "2c", 0, 0.5, 0.25], ["Te", "2d", 0, 0.5, 0.75]], "relaxed_in": "r²SCAN+rVV10", "starting_structure": "a calculated one from the Alexandria database"}, "ground_state": {"method": "r²SCAN+rVV10", "program": "our DFT code", "energy_above_hull_meV_per_atom": 12, "magnetic_order": "none"}, "run_times": {"this_property": ["Our DFT code, r²SCAN+rVV10 single point with Bader charges (8 atoms, 392 k-points): 44 s on 4 vCPUs (AMD EPYC)."]}}